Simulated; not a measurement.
{"formula": "BaCoP2O7", "space_group": "P-1", "property": "electric field gradients and quadrupole couplings", "method": {"name": "r²SCAN+U (U = 2.3 eV on Co)", "program": "dft", "known_error": "In our tests on 74 crystals, none a known magnet or with a U, 83 quadrupole couplings lay typically 10% from the measured ones, but small ones can be far off, and in four salts with nearly degenerate d orbitals Fe's Mössbauer splittings were mostly 1.6 to 3 times too large."}, "notes": ["The gradients are for atoms at rest. Vzz is the tensor's principal value of largest size. A coupling is the size of eQVzz/h, for the isotope's tabulated quadrupole moment Q (Stone, IAEA, INDC(NDS)-0833, 2021). A site's number counts its element's sites in the structure's order.", "The gradients are those of the magnetic state, whose order, uneven filling of the orbitals or slight distortion can give a site a gradient or an asymmetry that the structure's symmetry forbids. Where it makes a site's atoms differ, the largest is given. An NQR line leaves out the hyperfine field of that order, which would split it.", "The remaining notes are on the crystal's structure and ground state.", "In our tests on oxides, the gap in r²SCAN with a U missed measured ones by 0.5 eV on average, and was about as often too wide as too narrow.", "r²SCAN+U can choose the wrong magnetic order, or give one to a crystal that really has none."], "caution": "Some of these results are doubtful; see the notes after them.", "structure": {"cell": {"a": 5.338, "b": 7.331, "c": 7.596, "alpha": 102.74, "beta": 91.92, "gamma": 94.05}, "sites": [["Ba", "2i", 0.2033, 0.2762, 0.4316], ["Co", "2i", 0.1973, 0.1158, 0.8959], ["P", "2i", 0.2913, 0.6885, 0.9007], ["P", "2i", 0.2998, 0.7683, 0.2869], ["O", "2i", 0.0727, 0.8867, 0.2997], ["O", "2i", 0.105, 0.8439, 0.9105], ["O", "2i", 0.212, 0.5201, 0.7553], ["O", "2i", 0.2729, 0.6263, 0.0911], ["O", "2i", 0.296, 0.6511, 0.4271], ["O", "2i", 0.4394, 0.2278, 0.106], ["O", "2i", 0.4528, 0.1115, 0.7031]], "relaxed_in": "r²SCAN+U (U = 2.3 eV on Co)", "starting_structure": "a measured one from the Crystallography Open Database"}, "values": {"sites": {"Ba": {"Vzz_1e21_V_per_m2": -6.99, "asymmetry": 0.99, "isotope": "137Ba", "quadrupole_coupling_size_MHz": 39.9, "highest_NQR_line_MHz": 22.9}, "Co": {"Vzz_1e21_V_per_m2": 8.84, "asymmetry": 0.72, "Vzz_axis": "at 69° to its shortest bond (to O)", "isotope": "59Co", "quadrupole_coupling_size_MHz": 89.8, "highest_NQR_line_MHz": 18.2}, "P1": {"Vzz_1e21_V_per_m2": 5.49, "asymmetry": 0.82}, "P2": {"Vzz_1e21_V_per_m2": 5.52, "asymmetry": 0.32}, "O1": {"Vzz_1e21_V_per_m2": 8.5, "asymmetry": 0.4, "isotope": "17O", "quadrupole_coupling_size_MHz": 5.26, "highest_NQR_line_MHz": 1.53}, "O2": {"Vzz_1e21_V_per_m2": 8.36, "asymmetry": 0.46, "isotope": "17O", "quadrupole_coupling_size_MHz": 5.17, "highest_NQR_line_MHz": 1.49}, "O3": {"Vzz_1e21_V_per_m2": 8.01, "asymmetry": 0.18, "isotope": "17O", "quadrupole_coupling_size_MHz": 4.96, "highest_NQR_line_MHz": 1.48}, "O4": {"Vzz_1e21_V_per_m2": 12.4, "asymmetry": 0.58, "isotope": "17O", "quadrupole_coupling_size_MHz": 7.71, "highest_NQR_line_MHz": 2.19}, "O5": {"Vzz_1e21_V_per_m2": 7.71, "asymmetry": 0.08, "isotope": "17O", "quadrupole_coupling_size_MHz": 4.77, "highest_NQR_line_MHz": 1.43}, "O6": {"Vzz_1e21_V_per_m2": 8.94, "asymmetry": 0.34, "isotope": "17O", "quadrupole_coupling_size_MHz": 5.53, "highest_NQR_line_MHz": 1.63}, "O7": {"Vzz_1e21_V_per_m2": 8.46, "asymmetry": 0.31, "isotope": "17O", "quadrupole_coupling_size_MHz": 5.24, "highest_NQR_line_MHz": 1.54}}}, "ground_state": {"method": "r²SCAN+U", "program": "dft", "energy_above_hull_meV_per_atom": 0, "magnetic_order": "antiferromagnetic"}, "notes_on_the_results": {"notes": ["By Löwdin's projections, Co's d orbitals hold 7.20 electrons, and dxy + dx²−y² − (dxz + dyz)/2 − dz² is +0.14, with z along the axis of Vzz. These counts move charge from anions to cations, so they compare only between sites with like neighbours, and to about 0.03 electron. A positive imbalance makes Vzz more positive, but uneven p orbitals, which aren't counted, often outweigh it.", "Where the asymmetry is near 1, Vzz's sign and axis say little.", "The remaining notes are on the crystal's structure and ground state.", "The electrons with a U may settle in several states, and this is the lowest that a search found in this cell."]}, "run_times": {"this_property": ["r²SCAN+U single point with electric field gradients (44 atoms, 80 k-points, spin-polarised): 77 s on 16 vCPUs (AMD EPYC).", "r²SCAN+U single point (44 atoms, 80 k-points, spin-polarised): 3.6 min on 16 vCPUs (AMD EPYC).", "Together these used 78 vCPU-minutes."]}}